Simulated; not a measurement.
{"step": "Hf(NH2)Cl* → Hf(NH2)* + Cl*", "face": "HfN(100)", "about": "Part of a network of reactions for the thermal atomic layer deposition of HfN on itself. The slab was cut from the crystal at rev-vdW-DF2's lattice (a = 4.529 Å), and is 6.9 Å thick, with its lowest 50% of atoms held and Hf and N outermost. In rev-vdW-DF2 it had the lowest surface energy of 6 endings with the film's own formula, of 6 low-index faces that aren't polar, each in its smallest cell. In rev-vdW-DF2's tests of this slab with Cl, CO and an adatom, a finer k-mesh than the energies' moved an energy of adsorption by up to 0.02 eV (1.1%), a wider cell (where the site was the same) by 0.01 eV (0.6%), and more held layers by 0.07 eV (3.0%), where the percentages are of those energies' mean size. Its low work function can bring the program's warning of density in the vacuum, but 7.5 Å more vacuum moved the energies of NH₃, NH₂ and Br by at most 0.001 eV (0.1% of their binding). Vibrations are taken on a rigid slab, so by the reduced mass the stretch of a bond to one of its N, other than H's, can be a quarter or more too low.", "method": "Plane-wave PAW DFT in our DFT code. rev-vdW-DF2 made the structures and vibrations, from starts that learned potentials proposed, and r²SCAN+rVV10, optB88-vdW and RPBE are single points on those structures. optB88-vdW is close kin to rev-vdW-DF2, so their agreement shows little, and RPBE has no dispersion, so it binds large fragments too weakly. A star marks what is adsorbed. Each fragment is alone in its cell on a clean face, where a film that grows is crowded and rough. Energies are electronic, with no zero-point energy unless they say so. The slab is Hf40N40, with its lowest 40 atoms held, in a cell of 1.03 nm² by 22.5 Å, with a dipole correction. Its k-mesh is 2×2 shifted for structures and 3×3 for energies, which are extrapolated from a Gaussian smearing of 0.2 eV. Each energy had a search for lower electronic states. rev-vdW-DF2's also tested for a magnet, and the other methods have spin only where it found one. Wavenumbers are with the slab held still, so by the reduced mass the stretch of a bond to one of its atoms is too low, by up to about half where that atom is much the lighter. Reactants and products are each at their lowest found, and apart, from runs that aren't among those timed here. Atoms count as bonded within 1.22 times the sum of their covalent radii plus 0.1 Å, and hollows of different stacking aren't told apart.", "search": "The learned potential PET-MAD began 18 scans and 40 guesses with the bonds half made, and refined the lowest, which it also tried at 24 other places. Another learned potential climbed from 32 copies of the lowest tops. DFT tried 1 of the lowest paths, and a lower one may exist. Moves between sites and conformers are taken to be faster than the step. One calculator jumped between all these structures, which is the likely cause of any warning on its trajectory's energy.", "known_errors": ["Against 15 barriers of small molecules on Ru, Rh, Ir and NiAl, derived from measurements (three are those of functionals that match molecular beams, one of them RPBE), the mean absolute error was 0.41 eV (46% of the mean size) in rev-vdW-DF2, 0.50 (55%) in r²SCAN+rVV10, 0.35 (39%) in optB88-vdW and 0.16 (18%) in RPBE. On average rev-vdW-DF2 put the 7 from the gas 0.56 eV (77%) too low, the 5 splittings on the surface 0.29 eV (31%) too low and the 3 recombinations 0.28 eV (22%) too high. In rev-vdW-DF2, 29 differences between them of over 0.2 eV (0.87 on average) were 58% off, and 86% had the right sign. So rev-vdW-DF2 missed our pass mark (0.2 eV and 25%, with differences under 50% off and 85% right in sign). RPBE met it. Trends between faces are barely tested. No measured case had a halogen, a precursor or a large ligand, or was on Mo or a silicide.", "In all 26 whole reactions that were checked against tabulated enthalpies (of metal halides, carbonyls and RuO₄), all four methods put the way from the gaseous precursor to the film too far uphill, by a mean 1.6 to 1.9 eV a molecule (47% to 57% of the mean size). Their spread doesn't show this error, and how it's shared among the steps is unknown.", "A random 162 steps were searched again on PET-MAD alone, about three times as hard and from another seed. In rev-vdW-DF2 its top was over 0.1 eV lower (about 14% of a typical barrier) in 24, and that much higher in 11. Only 10 of the lower ones were converged saddles that lead to the products, and those were at most 0.5 eV lower.", "As a test of the program alone, VASP made r²SCAN+rVV10 single points on the same structures for 1099 steps of smaller fragments without spin. Its barriers differed from our DFT code's by a mean 0.004 eV (0.6% of their mean size), and by at most 0.03."], "outcome": "The top is a saddle that was converged on DFT's forces, with a negative curvature along its mode. DFT relaxations from its two sides gave the structures before and after it. Those could stop at 0.05 eV/Å, so either may be a shelf and no true minimum.", "top_above_the_reactants_eV": {"rev-vdW-DF2": 1.14, "r²SCAN+rVV10": 1.19, "optB88-vdW": 1.1, "RPBE": 1.13, "range": "0.09 eV, 8% of their mean size (0.09 eV without RPBE)"}, "reaction_energy_eV": {"rev-vdW-DF2": 1.04, "r²SCAN+rVV10": 0.91, "optB88-vdW": 0.98, "RPBE": 0.86, "range": "0.18 eV, 19% of their mean size (0.13 eV without RPBE)", "signs": "agree"}, "rates": {"about": "By transition-state theory, at kT/h over the highest in free energy of the top and the two sides, with no tunnelling, diffusion or count of equivalent paths. Where two fragments meet, a constant is per site, and is to be multiplied by both coverages. The adsorbate's atoms vibrate harmonically on a rigid slab, with imaginary modes and those under 50 cm⁻¹ raised to that, which understates the entropy of what is loosely bound.", "°C": [200, 300, 400], "forward": {"rev-vdW-DF2_zero_point_change_to_the_top_eV": -0.01, "rev-vdW-DF2_prefactor_over_the_top_at_300_°C_per_s": "3.6e+12", "log10_rate_constant_per_s": {"rev-vdW-DF2": [0.5, 2.6, 4.1], "r²SCAN+rVV10": [0.0, 2.2, 3.8], "optB88-vdW": [1.0, 3.0, 4.4], "RPBE": [0.6, 2.7, 4.2], "range": [1.0, 0.8, 0.6], "range_without_RPBE": [1.0, 0.8, 0.6]}}, "backward": {"rev-vdW-DF2_zero_point_change_to_the_top_eV": 0.0, "rev-vdW-DF2_prefactor_over_the_top_at_300_°C_per_s": "1.2e+12", "log10_rate_constant_per_s": {"rev-vdW-DF2": [11.0, 11.2, 11.3], "r²SCAN+rVV10": [9.1, 9.6, 10.0], "optB88-vdW": [10.8, 11.0, 11.1], "RPBE": [9.1, 9.6, 10.0], "range": [1.9, 1.6, 1.3], "range_without_RPBE": [1.9, 1.6, 1.3]}}}, "in_rev-vdW-DF2": {"apart": {"Hf(NH2)Cl*": "Hf to 4 Hf and 1 N; Cl to 1 Hf; N to 1 Hf", "Hf(NH2)*": "Hf to 4 Hf and 1 N; N to 1 Hf", "Cl*": "Cl to 1 Hf"}, "along_the_path": {"before": {"eV_against_the_top_on_the_structures_mesh": -1.11, "parting_Hf1–Cl2_Å": 2.47, "bonded": "Hf to 4 Hf and 1 N; Cl to 1 Hf; N to 1 Hf"}, "top": {"eV_against_the_top_on_the_structures_mesh": 0.0, "parting_Hf1–Cl2_Å": 3.84, "bonded": "Hf to 4 Hf and 1 N; Cl to 2 Hf; N to 1 Hf"}, "after": {"eV_against_the_top_on_the_structures_mesh": -0.23, "parting_Hf1–Cl2_Å": 5.04, "bonded": "Hf to 4 Hf and 1 N; Cl to 1 Hf; N to 1 Hf"}}, "at_the_top": {"bonds_to_the_slab_Å": {"Hf1–N(s)": [2.1], "Hf1–Hf(s)": [3.07, 3.1, 3.12, 3.13], "Cl2–Hf(s)": [2.67, 3.0], "N3–Hf(s)": [2.29]}, "own_bonds_Å": {"Hf1–N3": 2.13, "N3–H4": 1.03, "N3–H5": 1.03}, "bader_charge_e": -0.61, "bader_charges_e": {"Hf1": 0.8, "Cl2": -0.77, "N3": -1.34, "H4": 0.36, "H5": 0.34}, "work_function_eV": {"clean": 2.87, "with_it": 3.1}, "d_band_centre_of_the_bonded_atoms_when_clean_eV": 1.44, "largest_move_of_a_slab_atom_Å": 0.17, "wavenumbers_cm-1": "58i 68 79 113 135 149 201 328 476 493 596 609 1452 3281 3367", "structure_Å": "Hf1 0.00 0.00 2.06; Cl2 -3.80 0.44 2.34; N3 1.93 -0.88 2.28; H4 2.67 -0.31 2.70; H5 1.94 -1.81 2.72; Hf(s) -2.06 1.06 -0.03; Hf(s) -1.00 -2.00 -0.04; Hf(s) 2.10 -0.97 -0.01; Hf(s) 1.03 2.11 -0.02; N(s) 0.03 0.05 -0.04; Hf(s) -4.99 0.06 -0.02"}}, "run_times": ["a search for a fragment's poses with the learned potential PET-MAD (85 atoms): 245 s on 16 vCPUs (Intel Xeon).", "a search for a step's saddles with the learned potential PET-MAD (85 atoms): 514 s on 16 vCPUs (AMD EPYC).", "rev-vdW-DF2 search for a saddle and its ends in our DFT code, with the learned potential PET-MAD choosing the steps (85 atoms): 701 s on 16 vCPUs (Intel Xeon).", "rev-vdW-DF2 relaxation of a slab in our DFT code (80 atoms): 41 s on 16 vCPUs (AMD EPYC).", "rev-vdW-DF2 single point on a slab in our DFT code, with a search for lower electronic states, 3 runs (80 to 85 atoms): 29 to 457 s each on 16 vCPUs (AMD EPYC).", "r²SCAN+rVV10 single point on a slab in our DFT code, with a search for lower electronic states, 2 runs (80 to 85 atoms): 160 to 399 s each on 16 vCPUs (AMD EPYC, Intel Xeon).", "optB88-vdW single point on a slab in our DFT code, with a search for lower electronic states, 2 runs (80 to 85 atoms): 164 to 199 s each on 16 vCPUs (Intel Xeon).", "RPBE single point on a slab in our DFT code, with a search for lower electronic states, 2 runs (80 to 85 atoms): 51 to 170 s each on 16 vCPUs (AMD EPYC, Intel Xeon).", "searches for saddles and their ends with a learned potential, and not DFT (85 atoms): 11 s on one shared H100.", "rev-vdW-DF2 force constants of an adsorbate by finite differences in our DFT code (85 atoms): 1,467 s on 16 vCPUs (Intel Xeon)."]}